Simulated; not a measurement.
{"material": "amorphous Ta₇₃Al₂₇ oxide", "family": "optical oxide films and glasses", "design": {"base": "Ta", "second": "Al", "second_percent": 27, "third": null, "third_percent": 0, "fourth": null, "fourth_percent": 0}, "nominal_atomic_percent": {"Al": 8.36, "O": 69.04, "Ta": 22.6}, "method": "One cell of this glass, which learned potentials quenched from the melt and DFT then relaxed. One cell's values scatter about the glass's. Springs kept the hot anions from pairing. So fast a quench leaves more disorder than a real glass has, and the composition may really crystallise or unmix. VASP then calculated the cells in r²SCAN+rVV10 at one k-point, without spin. A cell counts as relaxed if no force is over 0.15 eV/Å. A learned potential proposes how the ions follow a strain or a field, and directions in which it slides are pinned. That can leave one cell's modulus a fifth too high. The moduli are Voigt's averages, an upper bound. Neighbours are counted within 1.32 times the cation's usual distance to its three nearest anions, and their means are over the cations. The mean bond length averages each kind of bond's median. The formation energy is from the elements' crystals and molecules, whose runs had their own cutoff and k-meshes, with no correction. The electrons' responses are plain r²SCAN's. The spectrum is of independent electrons on a finer mesh, with the empty bands raised by HSE06's shift. Tauc's line is fitted where α is 30,000 to 200,000 per cm, and no gap is given where it ends well below the cells' lowest transitions. The index is at 633 nm, from ε∞ in a finite field, with that spectrum's dispersion.", "check_against_measurements": {"summary": "Against measurements on dense films and bulk glasses of oxides and oxynitrides, this method's mean error, and its root-mean-square error in a change, were: density 1% low and 5% (45 cases); Young's modulus 18% low and 21% (29 cases); index 1% high and 3% (34 cases); dielectric constant κ 3% low and 37% (76 cases); Tauc gap 13% low and 23% (31 cases, and 1 with no value). Over amorphous materials of all sorts, they were 1% high and 2% for 50 bond lengths, and 1% high and 13% for 53 coordination numbers. No formation energy or thermal conductivity was compared.", "properties": {"density": {"bar": "met", "least_change_taken_as_resolved": "12%"}, "Young's modulus": {"bar": "missed, with an error in a change of 21% (23% among films), against a bar of 11% and 64% for predicting no change", "least_change_taken_as_resolved": "26%"}, "refractive index": {"bar": "missed, with an error in a change of 4.1% among films, against a bar of 3.5% and 19% for predicting no change", "least_change_taken_as_resolved": "7%"}, "dielectric constant κ": {"bar": "missed, with an error in a change of 37% (45% among films), against a bar of 15% and 90% for predicting no change", "least_change_taken_as_resolved": "57%"}, "Tauc gap": {"bar": "missed, with an error in a change of 23%, against a bar of 9% and 39% for predicting no change", "least_change_taken_as_resolved": "26%"}, "mean bond length": {"bar": "missed, with an error in a change of 2.7% among films, against a bar of 2% and 22% for predicting no change", "least_change_taken_as_resolved": "4%"}, "mean coordination number": {"bar": "missed, with an error in a change of 13% (15% among films), against a bar of 10% and 69% for predicting no change", "least_change_taken_as_resolved": "17%"}}}, "atoms_in_the_cell": {"Al": 8, "O": 67, "Ta": 22}, "density_g_per_cm3": 6.487, "youngs_modulus_gpa": 74.281, "mean_coordination": 5.267, "mean_bond_length_angstrom": 1.912, "formation_energy_ev_per_atom": -3.043, "static_dielectric_constant": 12.96, "refractive_index": 1.945, "tauc_gap_ev": 5.057, "bulk_modulus_gpa": 48.892, "shear_modulus_gpa": 29.789, "electronic_dielectric_constant": 3.652, "hse06_gap_between_levels_at_gamma_ev": 4.745, "failures": [], "structure_from_the_learned_potential": {"cubic_cell_side_angstrom": 11.094, "positions_angstrom": {"Al": [[9.252, 10.17, 0.328], [8.419, 5.326, 8.28], [6.432, 3.953, 6.156], [2.484, 5.642, 10.559], [6.832, 6.69, 6.147], [2.646, 0.269, 0.797], [10.295, 10.916, 3.346], [4.2, 1.453, 2.686]], "O": [[7.621, 2.607, 0.953], [10.641, 9.621, 10.39], [3.014, 0.049, 2.509], [9.774, 0.874, 0.059], [10.051, 5.284, 7.591], [5.807, 8.179, 6.02], [5.455, 3.854, 10.884], [3.984, 2.07, 9.333], [10.425, 9.418, 4.327], [1.56, 1.51, 0.174], [5.863, 0.968, 2.971], [4.042, 3.598, 7.061], [10.518, 2.684, 8.663], [8.231, 10.122, 6.029], [10.601, 3.74, 0.01], [6.817, 7.485, 2.049], [2.816, 10.321, 4.982], [3.302, 1.996, 4.165], [3.476, 4.982, 9.254], [8.529, 7.319, 5.81], [6.472, 6.254, 10.893], [4.322, 3.221, 2.144], [6.817, 9.215, 8.524], [2.822, 7.703, 4.459], [6.501, 6.109, 4.345], [9.115, 7.457, 3.111], [8.735, 5.325, 1.148], [2.778, 9.918, 10.989], [0.612, 0.712, 3.833], [0.856, 1.982, 6.219], [1.737, 8.575, 8.837], [1.448, 9.008, 2.455], [4.128, 1.27, 0.77], [5.787, 3.555, 4.598], [9.1, 1.746, 6.104], [3.321, 7.125, 10.975], [0.854, 5.908, 10.063], [8.665, 0.525, 8.336], [2.376, 6.067, 6.659], [10.879, 10.511, 6.825], [5.422, 8.505, 10.565], [4.394, 6.057, 2.09], [7.903, 4.16, 9.556], [9.011, 5.02, 4.13], [5.529, 5.47, 6.628], [2.52, 4.164, 0.398], [9.047, 6.397, 9.749], [7.27, 6.722, 8.087], [10.13, 9.883, 1.883], [0.477, 0.516, 8.936], [6.457, 2.396, 7.047], [9.978, 8.509, 7.928], [4.459, 8.845, 2.284], [4.33, 7.479, 8.204], [4.023, 10.008, 8.518], [7.92, 4.846, 6.504], [8.877, 0.851, 3.289], [0.734, 6.613, 3.257], [6.586, 4.703, 2.181], [10.696, 7.191, 0.901], [7.647, 10.765, 0.997], [11.007, 7.252, 5.703], [8.326, 8.743, 10.761], [3.105, 1.007, 6.773], [3.208, 4.983, 4.206], [5.724, 0.097, 6.861], [0.418, 4.759, 5.232]], "Ta": [[3.896, 5.687, 7.596], [2.054, 0.983, 5.009], [9.922, 5.618, 5.783], [7.488, 1.091, 2.086], [7.854, 6.002, 3.015], [10.317, 5.69, 10.902], [5.217, 7.473, 1.2], [9.721, 8.83, 6.042], [5.42, 9.349, 7.385], [3.422, 8.696, 9.782], [7.714, 0.692, 6.843], [7.206, 7.72, 9.799], [4.899, 4.581, 3.302], [10.612, 1.371, 7.315], [7.282, 4.344, 0.204], [0.192, 9.641, 8.724], [4.476, 1.898, 7.537], [10.999, 1.991, 10.438], [10.779, 8.055, 2.545], [3.875, 2.985, 11.054], [1.784, 6.061, 4.766], [2.981, 9.248, 3.403]]}}, "structure_relaxed_by_dft": {"cubic_cell_side_angstrom": 11.048, "positions_angstrom": {"Al": [[9.211, 10.131, 0.314], [8.268, 5.265, 8.183], [6.11, 3.883, 6.301], [2.46, 5.667, 10.527], [6.762, 6.608, 6.019], [2.639, 0.293, 0.911], [10.277, 10.863, 3.324], [4.236, 1.5, 2.742]], "O": [[7.622, 2.599, 0.924], [10.578, 9.571, 10.317], [3.017, 0.08, 2.633], [9.778, 0.875, 0.075], [9.9, 5.159, 7.499], [5.832, 8.177, 5.899], [5.388, 3.798, 10.811], [3.908, 2.003, 9.397], [10.421, 9.357, 4.286], [1.621, 1.58, 0.237], [5.884, 0.979, 3.029], [4.445, 3.571, 7.219], [10.528, 2.684, 8.63], [8.223, 10.039, 5.945], [10.549, 3.743, 11.046], [6.817, 7.482, 2.01], [2.875, 10.28, 5.087], [3.308, 2.064, 4.183], [3.463, 4.993, 9.246], [8.476, 7.231, 5.747], [6.394, 6.236, 10.83], [4.314, 3.246, 2.146], [6.804, 9.161, 8.428], [2.777, 7.677, 4.538], [6.401, 6.062, 4.203], [9.139, 7.383, 3.105], [8.67, 5.341, 1.093], [2.721, 9.924, 11.014], [0.641, 0.695, 3.797], [0.885, 1.984, 6.177], [1.776, 8.568, 8.777], [1.488, 8.984, 2.491], [4.144, 1.242, 0.861], [5.7, 3.51, 4.638], [9.106, 1.706, 6.056], [3.297, 7.157, 10.926], [0.835, 5.912, 9.968], [8.731, 0.461, 8.284], [2.288, 5.954, 6.676], [10.9, 10.453, 6.779], [5.386, 8.511, 10.493], [4.365, 6.052, 2.061], [7.81, 4.112, 9.469], [8.897, 4.929, 4.074], [5.317, 5.594, 6.407], [2.47, 4.225, 0.461], [8.948, 6.38, 9.631], [7.118, 6.666, 8.021], [10.115, 9.841, 1.853], [0.51, 0.514, 8.92], [6.53, 2.28, 7.103], [9.939, 8.451, 7.858], [4.455, 8.827, 2.31], [4.27, 7.555, 8.107], [4.068, 10.106, 8.546], [7.659, 4.821, 6.464], [8.876, 0.856, 3.274], [0.794, 6.558, 3.173], [6.546, 4.655, 2.124], [10.642, 7.165, 0.846], [7.613, 10.732, 0.983], [10.953, 7.151, 5.626], [8.276, 8.717, 10.71], [3.143, 1.148, 6.755], [3.194, 4.977, 4.191], [5.718, 0.054, 6.84], [0.372, 4.683, 5.145]], "Ta": [[3.848, 5.708, 7.58], [2.082, 0.986, 4.975], [9.816, 5.53, 5.694], [7.478, 1.102, 2.085], [7.838, 5.978, 2.903], [10.243, 5.672, 10.787], [5.185, 7.457, 1.184], [9.678, 8.75, 5.977], [5.363, 9.237, 7.322], [3.425, 8.776, 9.774], [7.727, 0.659, 6.807], [7.178, 7.679, 9.723], [4.931, 4.622, 3.352], [10.603, 1.361, 7.285], [7.183, 4.302, 0.168], [0.208, 9.595, 8.662], [4.565, 1.72, 7.668], [11.002, 1.991, 10.403], [10.788, 8.019, 2.498], [3.785, 2.969, 0.065], [1.739, 6.01, 4.744], [3.012, 9.211, 3.479]]}}, "run_times": ["melt and quench on the learned potential PET-MAD-S 1.6 (with VASP's single points, to correct its pressure), 6 runs (97 to 103 atoms): 4,974 to 9,202 s each on 4 vCPUs (AMD EPYC).", "r²SCAN+rVV10 relaxation in VASP, 6 runs (97 to 103 atoms): 317 to 1,463 s each on 16 vCPUs (AMD EPYC, Intel Xeon).", "r²SCAN response to a field in VASP, 4 runs (97 to 103 atoms): 1,115 to 1,754 s each on 16 vCPUs (AMD EPYC, Intel Xeon).", "r²SCAN+rVV10 force constants in VASP, 4 runs (97 to 103 atoms): 601 to 847 s each on 16 vCPUs (AMD EPYC, Intel Xeon).", "r²SCAN+rVV10 elastic constants in VASP, 6 runs (97 to 103 atoms): 662 to 1,397 s each on 16 vCPUs (AMD EPYC, Intel Xeon).", "HSE06 levels in VASP, 4 runs (97 to 103 atoms): 165 to 269 s each on 16 vCPUs (AMD EPYC, Intel Xeon).", "r²SCAN optical spectrum in VASP, 4 runs (97 to 103 atoms): 478 to 1,072 s each on 16 vCPUs (AMD EPYC, Intel Xeon)."]}